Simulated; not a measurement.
{"formula": "Mg8In5Sn", "space_group": "I-4", "property": "optical response and colour of a metal", "method": {"name": "r²SCAN", "program": "dft", "known_error": "In our tests on 21 metals, its reflectance near 633 nm missed the measured one by 4 percentage points in the median, but by 19 to 28 in copper, TiN and AuAl₂, and in an earlier test by 38 in VN."}, "notes": ["The spectrum is that of independent particles, without local fields or spin–orbit coupling. The free electrons' damping isn't calculated, but taken as 0.1 eV. The transitions between bands are smeared by 0.1 eV, and their lifetimes, which would smooth peaks and dips, are left out.", "A reflectance is a flat surface's at normal incidence, and the colour is that of its mirror reflection in daylight. They and ε are means over polarisations. The film is free-standing and has that mean ε, and the sunlight is AM1.5G. The sphere is far smaller than the wavelength, and a value for a range is a mean over photon energy.", "The lowest plasmon is taken as the first energy at which ε₁ rises through zero with an ε₂ under 2, or under 5 if that zero is sharp. The strongest peak of energy loss can lie far higher. Over 8 eV ε₁ often grazes zero, so the plasmon can be many eV wide, and another zero could have counted. Its energy hasn't been tested against measurement."], "structure": {"cell": {"a": 8.69, "c": 8.907}, "sites": [["Mg", "8g", 0.0647, 0.3271, 0.9169], ["Mg", "8g", 0.0948, 0.1813, 0.252], ["In", "2a", 0, 0, 0], ["In", "8g", 0.1059, 0.2151, 0.5836], ["Sn", "2c", 0, 0.5, 0.25]], "relaxed_in": "r²SCAN", "starting_structure": "a calculated one from the Alexandria database"}, "values": {"unscreened_plasma_energy_of_free_electrons_eV": 4.6, "least_unscreened_plasma_energy_over_polarisations_eV": 4.44, "polarisation_of_plasmon_and_onset": "none, as they are those of the mean ε", "lowest_plasmon_eV": 11.54, "interband_onset_eV": null, "reflectance_percent": {"450 nm": 82, "550 nm": 81, "633 nm": 82, "650 nm": 82}, "permittivity_at_633_nm": {"ε1": -30, "ε2": 22}, "interband_ε2": {"0.5 eV": 179, "0.75 eV": 126, "1 eV": 86, "1.25 eV": 55, "1.5 eV": 39, "2 eV": 20, "3 eV": 6.6, "5 eV": 1.5}, "plasmonic_quality_−ε1/ε2_at_633_nm": 1.4, "colour_CIELAB": {"L*": 92, "a*": 0, "b*": 0, "C*": 1}, "sunlight_absorbed_by_an_opaque_piece_percent": 18, "daylight_through_a_10_nm_film_percent": 16, "width_of_hyperbolic_range_eV": 0.0, "absorption_of_a_small_sphere_in_water_um2_per_um3": {"400 to 700 nm": 7.2, "700 to 1350 nm": 1.8}, "mean_interband_ε2_from_800_to_2500_nm": 90}, "ground_state": {"method": "r²SCAN", "program": "dft", "energy_above_hull_meV_per_atom": 107, "magnetic_order": "none"}, "notes_on_the_results": {"notes": ["The free electrons' plasma energy is 4.60 eV (4.4 across c and 4.9 along c). With the transitions between bands, the lowest plasmon lies at 11.54 eV, where the mean ε₁ rises through zero and ε₂, with the free electrons' part, is 0.13.", "The mean ε₂ of the transitions between bands is already over 1 at 0.3 eV, the lowest energy that is looked at, so no onset is given. A clear window, in which it stays under 1 just above the plasmon, is looked for only where the plasmon lies under 5 eV.", "The absorption of a small sphere of it in water has no strong, clear peak between 0.5 and 5 eV, but rises to 176 μm² per μm³ by 5 eV. The sphere's plasmon needs ε₁ near −3.5 and a small ε₂."]}, "run_times": {"this_property": ["r²SCAN single point with independent-particle optics (14 atoms, 192 k-points, 48-point k-mesh for the optics, 175 bands, k·p interpolation between the k-points): 2.9 min on 4 vCPUs (Intel Xeon)."]}}